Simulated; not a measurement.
{"formula": "Li3Mg2PuO6", "space_group": "C2/m", "property": "electric field gradients and quadrupole couplings", "method": {"name": "r²SCAN+U (U = 1 eV on Pu)", "program": "dft", "known_error": "In our tests on 74 crystals, none a known magnet or with a U, 83 quadrupole couplings lay typically 10% from the measured ones, but small ones can be far off, and in four salts with nearly degenerate d orbitals Fe's Mössbauer splittings were mostly 1.6 to 3 times too large."}, "notes": ["The gradients are for atoms at rest. Vzz is the tensor's principal value of largest size. A coupling is the size of eQVzz/h, for the isotope's tabulated quadrupole moment Q (Stone, IAEA, INDC(NDS)-0833, 2021). A site's number counts its element's sites in the structure's order.", "Spin–orbit coupling is left out, which can move the gradients at and beside Pu. In our tests it moved some heavy elements' by next to nothing, and Bi's in Bi₂Se₃ by over half.", "The gradients are those of the magnetic state, whose order, uneven filling of the orbitals or slight distortion can give a site a gradient or an asymmetry that the structure's symmetry forbids. Where it makes a site's atoms differ, the largest is given. An NQR line leaves out the hyperfine field of that order, which would split it.", "The remaining notes are on the crystal's structure and ground state.", "r²SCAN+U can choose the wrong magnetic order, or give one to a crystal that really has none."], "caution": "The crystal's structure or ground state is in some doubt; see the notes after the results.", "values": {"sites": {"Li1": {"Vzz_1e21_V_per_m2": 0.103, "asymmetry": 0.54, "isotope": "7Li", "quadrupole_coupling_size_MHz": 0.1, "highest_NQR_line_MHz": 0.052}, "Li2": {"Vzz_1e21_V_per_m2": -0.081, "asymmetry": 0.02, "isotope": "7Li", "quadrupole_coupling_size_MHz": 0.078, "highest_NQR_line_MHz": 0.039}, "Mg": {"Vzz_1e21_V_per_m2": 0.38, "asymmetry": 0.74, "Vzz_axis": "at 76° to its shortest bond (to O)", "isotope": "25Mg", "quadrupole_coupling_size_MHz": 1.83, "highest_NQR_line_MHz": 0.505}, "Pu": {"Vzz_1e21_V_per_m2": null}, "O1": {"Vzz_1e21_V_per_m2": 1.99, "asymmetry": 0.58, "isotope": "17O", "quadrupole_coupling_size_MHz": 1.23, "highest_NQR_line_MHz": 0.349}, "O2": {"Vzz_1e21_V_per_m2": 1.52, "asymmetry": 0.8, "isotope": "17O", "quadrupole_coupling_size_MHz": 0.943, "highest_NQR_line_MHz": 0.258}}}, "structure": {"cell": {"a": 5.312, "b": 9.357, "c": 5.174, "beta": 108.19}, "sites": [["Li", "2a", 0, 0, 0], ["Li", "4g", 0, 0.309, 0], ["Mg", "4h", 0, 0.1673, 0.5], ["Pu", "2d", 0, 0.5, 0.5], ["O", "4i", 0.2343, 0, 0.728], ["O", "8j", 0.2416, 0.3312, 0.7347]], "relaxed_in": "r²SCAN+U (U = 1 eV on Pu)", "starting_structure": "a calculated one from the Alexandria database"}, "ground_state": {"method": "r²SCAN+U", "program": "dft", "energy_above_hull_meV_per_atom": 51, "magnetic_order": "antiferromagnetic"}, "notes_on_the_results": {"notes": ["In 10²¹ V/m², Vzz comes out as +28.6 (asymmetry 0.14) at Pu. That isn't given as a value, since the f shell may be partly filled, and this calculation can't be relied on for which of its orbitals are filled.", "The remaining notes are on the crystal's structure and ground state.", "The ground state's moments on plutonium are the spins alone, without the orbital moments that spin–orbit coupling brings. The real moments on plutonium, and their order, may be quite different, or they may vanish.", "The electrons with a U may settle in several states, and this is the lowest that a search found in this cell."]}, "run_times": {"this_property": ["r²SCAN+U single point with electric field gradients (24 atoms, 144 k-points, spin-polarised): 77 s on 16 vCPUs (Intel Xeon)."]}}